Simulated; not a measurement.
{"formula": "K3AlP2", "space_group": "P-1", "property": "point defect", "of": {"defect": "P vacancy", "site": ["P", "2i", 0.406, 0.4092, 0.9604]}, "method": {"name": "DD-RSH-CAM supercell at one k-point, with the atoms held where r²SCAN+rVV10 left them after a search in PBEsol, and corrected for its size", "program": "VASP 6.6.1, with our DFT code for the band gap and the permittivities, and pydefect 0.10.1 for the correction", "known_error": "Seven anion vacancies' levels were 0.2 eV from measured ones on average."}, "caution": "Some of these results are doubtful; see the notes after them.", "values": {"host_band_gap_eV": 1.91, "stable_charges": [3, 2, 1, 0], "further_charges_may_be_stable": true, "transition_levels": [{"charges": "+3/+2", "above_valence_band_eV": 0.58, "below_conduction_band_eV": 1.33}, {"charges": "+2/+1", "above_valence_band_eV": 1.06, "below_conduction_band_eV": 0.85}, {"charges": "+1/0", "above_valence_band_eV": 1.86, "below_conduction_band_eV": 0.04, "kind": "shallow donor"}]}, "structure": {"cell": {"a": 8.789, "b": 11.744, "c": 15.141, "alpha": 72.58, "beta": 73.25, "gamma": 71.86}, "sites": [["K", "2i", 0.0134, 0.3792, 0.0851], ["K", "2i", 0.0092, 0.425, 0.6597], ["K", "2i", 0.0367, 0.0813, 0.2432], ["K", "2i", 0.1552, 0.0842, 0.807], ["K", "2i", 0.1785, 0.9197, 0.4719], ["K", "2i", 0.2809, 0.2485, 0.8818], ["K", "2i", 0.31, 0.7624, 0.1821], ["K", "2i", 0.3222, 0.398, 0.194], ["K", "2i", 0.326, 0.6217, 0.482], ["K", "2i", 0.3371, 0.573, 0.7448], ["K", "2i", 0.4642, 0.9004, 0.6504], ["K", "2i", 0.4796, 0.1075, 0.0874], ["Al", "2i", 0.0927, 0.8574, 0.9912], ["Al", "2i", 0.1399, 0.2669, 0.4462], ["Al", "2i", 0.3434, 0.6114, 0.9904], ["Al", "2i", 0.3491, 0.2213, 0.5748], ["P", "2i", 0.0126, 0.7072, 0.6568], ["P", "2i", 0.0911, 0.6615, 0.1056], ["P", "2i", 0.1363, 0.1286, 0.5918], ["P", "2i", 0.1722, 0.0128, 0.0377], ["P", "2i", 0.2805, 0.7803, 0.8576], ["P", "2i", 0.3422, 0.3688, 0.4307], ["P", "2i", 0.406, 0.4092, 0.9604], ["P", "2i", 0.4954, 0.828, 0.318]], "relaxed_in": "r²SCAN+rVV10", "starting_structure": "a measured one from the Crystallography Open Database"}, "ground_state": {"method": "r²SCAN+rVV10", "program": "our DFT code", "energy_above_hull_meV_per_atom": 0, "magnetic_order": "none"}, "notes_on_the_results": {"notes": ["Charges from +3 to +1 were calculated, in a supercell of 96 atoms whose images lie 12.3 Å apart. There, at one mean-value k-point, away from Γ, VASP relaxed nine defect structures with PBEsol, and then, with r²SCAN+rVV10, the best at each charge that the defect held. A relaxation stops, often at its first step in the second functional, once it is predicted to gain under 4 meV more in the first or 8 meV in the second, and that gain is counted. One that runs out of steps may have up to 50 meV left. The size correction (after Kumagai and Oba) uses a static permittivity of 8.7 to 13.0 by axis. Of three sites it is on the one that is lowest at a charge of +3, by 0.18 and 1.06 eV in PBEsol. Its other charges were started only there, and on another site its levels may differ. Of the eight sites that P has, only three were calculated.", "VASP then ran DD-RSH-CAM on three of the defect's structures and on the perfect cell, with the atoms held. Those are the states that were stable in r²SCAN or might become so, and the hybrid hasn't tested any other charge. The valence-band top is the perfect cell's highest level, moved by r²SCAN's step from its k-point to the true top, and the gap of 1.9 eV is DD-RSH-CAM's by our DFT code. DD-RSH-CAM's share of exact exchange falls from 100% at short range to 20% at long range, which is the inverse of the crystal's electronic permittivity, and is half way between at 0.4 Å.", "As the Fermi level rises through the gap, the defect's charge seems to go from +3 to +2, then +1, then 0. (+3/+2) lies 0.58 eV above the valence-band top and 1.33 eV below the conduction-band bottom. (+2/+1) lies 1.06 eV above the valence-band top and 0.85 eV below the conduction-band bottom. (+1/0) is shallow: no supercell had that charge, and a hydrogen-like model with a calculated band mass of 0.34 free-electron masses binds it by roughly 0.044 eV. No negative state was found to be stable in the gap.", "Counting from the valence-band top, the study from r²SCAN+rVV10's energies, in HSE06's gap of 1.4 eV, has (+3/+2) at 0.19 eV; (+2/+1) at 0.71 eV; (+1/0) shallow, about 0.044 eV from the conduction-band bottom by a hydrogen-like model. That puts (+3/+2) 1.22 eV and (+2/+1) 0.70 eV below HSE06's conduction-band bottom.", "At a charge of +3, its 2 nearest Al (at first 2.42 to 2.44 Å away) move about 0.45 Å outwards. At a charge of +2, with one unpaired electron and 54% of the atoms' spin on two K, three P and one Al, its 2 nearest Al (at first 2.42 to 2.44 Å away) move about 0.25 Å outwards. At a charge of +1, its 2 nearest Al (at first 2.42 to 2.44 Å away) move about 0.05 Å inwards.", "No run was made at a charge of 0, so a deeper state there isn't ruled out. No run was made at a negative charge, since the search stops where PBEsol shows no level of the defect's own for more electrons, so such a state isn't ruled out. No search was made for a distortion that traps its electron on the host's atoms, and one so light is taken to stay free.", "The study in r²SCAN has these doubts, which the hybrid hasn't tested. A separate search, for the crystal's doping limits, found this defect lower, with a formation energy at the valence-band top of 2.51 eV at a charge of −1, though perhaps on another site. So a stable charge or a level may be missing or wrong here.", "A shallow level's depth isn't the hybrid's own, since the model takes its mass and permittivity from the study in r²SCAN. In the study in r²SCAN, the last hole at a charge of +3 is bound hardly more deeply, if at all, than one that traps itself in the perfect crystal, which gains perhaps 0.18 eV with its self-interaction avoided. So it may belong or pass to the host, and that charge may not be stable.", "The remaining notes are on the crystal's structure and ground state.", "An estimate puts this formula's other structure higher. It rests on a stored DFT result in our DFT code's r²SCAN, shifted by a fit to the scale of our DFT code's r²SCAN+rVV10. Only the shift depends on a structure that a learned potential relaxed.", "At its size, the gap in r²SCAN+rVV10 is typically 20 to 40% too narrow, by our tests, and can be under half the real one."]}, "run_times": {"this_property": ["Our DFT code, r²SCAN DFPT permittivity and Born charges with their ground state (48 atoms, 18 k-points, further k-points of its own for the field's response): 7.0 min on 16 vCPUs (Intel Xeon).", "Our DFT code, RPA@r²SCAN dielectric matrix at one q-point with its ground state (48 atoms, 1 k-point, 5,773 empty bands, 100 eV screening cutoff): 19 min on 16 vCPUs (Intel Xeon).", "Our DFT code, DD-RSH-CAM single point (48 atoms, 4 k-points): 2.9 min on 32 vCPUs (AMD EPYC).", "Our DFT code, r²SCAN single point, 2 runs (48 atoms): 13 s (8 k-points) and 27 s (32 k-points) on 16 vCPUs (AMD EPYC).", "Our DFT code, r²SCAN single point with band energies, 3 runs (48 atoms): from 16 s (8 k-points, bands at 7 k-points) to 35 s (8 k-points, bands at 40 k-points) on 16 vCPUs, summing to 72 s.", "Our DFT code, HSE06 single point (48 atoms, 4 k-points): 3.8 min on 32 vCPUs (Intel Xeon).", "Our DFT code, r²SCAN DFPT Γ-point phonons, permittivity and Born charges with their ground state (48 atoms, 18 k-points, further k-points of its own for the field's response): 13 min on 16 vCPUs (Intel Xeon).", "pydefect, finite-size charge corrections, 15 runs: 2 to 4 s each on 4 vCPUs, summing to 34 s.", "Its runs, timed or not, include those on the perfect crystal, and the semilocal search for the defect's structures."]}}